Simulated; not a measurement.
{"formula": "GdGa6", "space_group": "P4/nbm", "property": "shifts of the vibrations at Γ with pressure", "method": {"name": "harmonic modes at Γ, from force constants by displacements in r²SCAN, in cells with 2% less and more volume, with the shape and atoms relaxed, in the same magnetic order", "program": "The DFT code, with our own scripts for the modes and their slopes", "known_error": "In our only test on a metal, Sb, the slope was nearly twice the measured one, while in 14 insulators without moments, half of 62 measured slopes, all under 10 cm⁻¹ per GPa, were met within 0.4."}, "notes": ["A Grüneisen parameter is −d ln ν/d ln V, and a slope is that times the frequency over the bulk modulus, both at zero pressure and 0 K.", "A line whose frequency is imaginary or zero is given no shift.", "Under 50 cm⁻¹ neither a Grüneisen parameter nor a slope counts as a value, since a small error in the forces can change them much.", "In our tests, two codes' Grüneisen parameters differed by up to 0.15 for lines above 170 cm⁻¹, and mostly by up to 0.4 for those from 90 to 150, and none under 90 was compared. For a line near 90 cm⁻¹ that pressure softens fast, they were −5.9 and −4.4.", "A negative frequency is an imaginary one.", "The k-points can move a metal's low modes far: in our tests a denser mesh raised one by half in one metal, and made a large imaginary one real in another.", "The remaining notes are on the crystal's structure and ground state.", "r²SCAN can choose the wrong magnetic order in a metal."], "caution": "Some of these results are doubtful; see the notes after them.", "structure": {"origin_choice": 2, "cell": {"a": 5.948, "c": 7.541}, "sites": [["Gd", "2c", 0.75, 0.25, 0], ["Ga", "4g", 0.25, 0.25, 0.1612], ["Ga", "8m", 0.0591, 0.9409, 0.3488]], "relaxed_in": "r²SCAN", "starting_structure": "a calculated one from the Materials Project"}, "values": {"highest_mode_slope_cm-1_per_GPa": null, "highest_mode_gruneisen_parameter": null, "least_gruneisen_parameter_of_modes_from_50_cm-1": null, "modes": [{"frequency_cm-1": -30, "symmetry": "A2u", "allowed_in": "infrared", "gruneisen_parameter": null, "slope_cm-1_per_GPa": null, "kinetic_energy_and_motion": "Ga 99%"}, {"frequency_cm-1": -27, "symmetry": "Eg", "allowed_in": "Raman", "gruneisen_parameter": null, "slope_cm-1_per_GPa": null, "kinetic_energy_and_motion": "Ga 97%"}, {"frequency_cm-1": 44, "symmetry": "Eu", "allowed_in": "infrared", "gruneisen_parameter": null, "slope_cm-1_per_GPa": null, "kinetic_energy_and_motion": "Ga 89%"}, {"frequency_cm-1": 51, "symmetry": "A1g", "allowed_in": "Raman", "gruneisen_parameter": null, "slope_cm-1_per_GPa": null, "kinetic_energy_and_motion": "Ga 100%"}, {"frequency_cm-1": 61, "symmetry": "B2g", "allowed_in": "Raman", "gruneisen_parameter": null, "slope_cm-1_per_GPa": null, "kinetic_energy_and_motion": "Ga 99%"}, {"frequency_cm-1": 66, "symmetry": "Eg", "allowed_in": "Raman", "gruneisen_parameter": null, "slope_cm-1_per_GPa": null, "kinetic_energy_and_motion": "Ga 100%"}, {"frequency_cm-1": 81, "symmetry": "A2g", "allowed_in": "neither Raman nor infrared", "gruneisen_parameter": null, "slope_cm-1_per_GPa": null, "kinetic_energy_and_motion": "Ga 100%"}, {"frequency_cm-1": 89, "symmetry": "B1u", "allowed_in": "neither Raman nor infrared", "gruneisen_parameter": null, "slope_cm-1_per_GPa": null, "kinetic_energy_and_motion": "Ga 100%"}, {"frequency_cm-1": 96, "symmetry": "Eg", "allowed_in": "Raman", "gruneisen_parameter": null, "slope_cm-1_per_GPa": null, "kinetic_energy_and_motion": "Gd 90%"}, {"frequency_cm-1": 100, "symmetry": "Eu", "allowed_in": "infrared", "gruneisen_parameter": null, "slope_cm-1_per_GPa": null, "kinetic_energy_and_motion": "Ga 92%"}, {"frequency_cm-1": 101, "symmetry": "B2g", "allowed_in": "Raman", "gruneisen_parameter": null, "slope_cm-1_per_GPa": null, "kinetic_energy_and_motion": "Gd 96%"}, {"frequency_cm-1": 108, "symmetry": "Eu", "allowed_in": "infrared", "gruneisen_parameter": null, "slope_cm-1_per_GPa": null, "kinetic_energy_and_motion": "Ga 50%, Gd 50%"}, {"frequency_cm-1": 120, "symmetry": "A2u", "allowed_in": "infrared", "gruneisen_parameter": null, "slope_cm-1_per_GPa": null, "kinetic_energy_and_motion": "Gd 68%, Ga 32%"}, {"frequency_cm-1": 126, "symmetry": "B1u", "allowed_in": "neither Raman nor infrared", "gruneisen_parameter": null, "slope_cm-1_per_GPa": null, "kinetic_energy_and_motion": "Ga 100%"}, {"frequency_cm-1": 126, "symmetry": "B2u", "allowed_in": "neither Raman nor infrared", "gruneisen_parameter": null, "slope_cm-1_per_GPa": null, "kinetic_energy_and_motion": "Ga 100%"}, {"frequency_cm-1": 128, "symmetry": "B1g", "allowed_in": "Raman", "gruneisen_parameter": null, "slope_cm-1_per_GPa": null, "kinetic_energy_and_motion": "Ga 100%"}, {"frequency_cm-1": 142, "symmetry": "A1u", "allowed_in": "neither Raman nor infrared", "gruneisen_parameter": null, "slope_cm-1_per_GPa": null, "kinetic_energy_and_motion": "Ga 100%"}, {"frequency_cm-1": 157, "symmetry": "Eg", "allowed_in": "Raman", "gruneisen_parameter": null, "slope_cm-1_per_GPa": null, "kinetic_energy_and_motion": "Ga 94%"}, {"frequency_cm-1": 175, "symmetry": "Eu", "allowed_in": "infrared", "gruneisen_parameter": null, "slope_cm-1_per_GPa": null, "kinetic_energy_and_motion": "Ga 99%"}, {"frequency_cm-1": 181, "symmetry": "A2u", "allowed_in": "infrared", "gruneisen_parameter": null, "slope_cm-1_per_GPa": null, "kinetic_energy_and_motion": "Ga 96%"}, {"frequency_cm-1": 193, "symmetry": "A2g", "allowed_in": "neither Raman nor infrared", "gruneisen_parameter": null, "slope_cm-1_per_GPa": null, "kinetic_energy_and_motion": "Ga 100%"}, {"frequency_cm-1": 198, "symmetry": "Eu", "allowed_in": "infrared", "gruneisen_parameter": null, "slope_cm-1_per_GPa": null, "kinetic_energy_and_motion": "Ga 97%"}, {"frequency_cm-1": 199, "symmetry": "Eg", "allowed_in": "Raman", "gruneisen_parameter": null, "slope_cm-1_per_GPa": null, "kinetic_energy_and_motion": "Ga 99%"}, {"frequency_cm-1": 225, "symmetry": "A1g", "allowed_in": "Raman", "gruneisen_parameter": null, "slope_cm-1_per_GPa": null, "kinetic_energy_and_motion": "Ga 100%"}, {"frequency_cm-1": 234, "symmetry": "B2g", "allowed_in": "Raman", "gruneisen_parameter": null, "slope_cm-1_per_GPa": null, "kinetic_energy_and_motion": "Ga 97%"}, {"frequency_cm-1": 240, "symmetry": "Eg", "allowed_in": "Raman", "gruneisen_parameter": null, "slope_cm-1_per_GPa": null, "kinetic_energy_and_motion": "Ga 99%"}, {"frequency_cm-1": 263, "symmetry": "A1u", "allowed_in": "neither Raman nor infrared", "gruneisen_parameter": null, "slope_cm-1_per_GPa": null, "kinetic_energy_and_motion": "Ga 100%"}, {"frequency_cm-1": 266, "symmetry": "A1g", "allowed_in": "Raman", "gruneisen_parameter": null, "slope_cm-1_per_GPa": null, "kinetic_energy_and_motion": "Ga 100%"}], "bulk_modulus_GPa": 67, "percent_change_of_axes_for_1_percent_of_volume": {"a": 0.4, "c": 0.2}}, "ground_state": {"method": "r²SCAN", "program": "dft", "energy_above_hull_meV_per_atom": 0, "magnetic_order": "antiferromagnetic"}, "notes_on_the_results": {"notes": ["If it's really a metal, free electrons largely hide the infrared lines.", "An imaginary frequency means that in r²SCAN the crystal would distort along that vibration. Moving the atoms along the vibration at 30i cm⁻¹ would lower the space group to P4bm.", "No shift counts as a value, since the structure is unstable as calculated.", "Its harmonic spectrum, by frozen waves, has a mode of 28i cm⁻¹ at Γ, so the crystal may distort at 0 K, and all of this is for the undistorted structure. r²SCAN can invent an imaginary mode in a magnetic metal: in our test it gave a stable ferromagnet (hcp Co) a large one, in two programs."]}, "run_times": {"this_property": ["r²SCAN relaxation in a fixed cell, 5 runs (14 atoms, 360 k-points, spin-polarised): from 26 s (2 steps) to 77 s (4 steps) on 16 vCPUs (AMD EPYC), summing to 4.2 min.", "r²SCAN finite-difference Γ-point phonons with their ground state, 3 runs (14 atoms, 360 k-points, spin-polarised): 28 to 35 min each on 16 vCPUs (Intel Xeon), summing to 95 min.", "Together these used 27 vCPU-hours."]}}